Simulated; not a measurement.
{"formula": "PrTaO4", "space_group": "P2_1/c", "property": "relaxed structure and formation energy", "method": {"name": "r²SCAN", "program": "our DFT code", "known_error": "On compounds of trivalent lanthanides with 4f in the core in our tests, it missed measured volumes by 1.5% and five formation enthalpies by 0.1 eV per atom on average. Its competing phases and elements may have used any of our builds. Put on one zero, their energies agreed within 0.13 meV per atom in nine of ten, but about one magnetic run in fifty ended in another state."}, "notes": ["A learned potential took the relaxation's first steps, and DFT finished it. No distortion of lower symmetry was looked for, except any that an order of spins or orbitals brings, so the crystal may be unstable against one.", "The values with spin–orbit coupling rest on a further run, with no atom moved. All the others leave it out. In our tests on six compounds, our DFT code and VASP differed by 0.01 eV per atom on average in the coupling's effect on the formation energy.", "The hull is built from a list of measured and predicted phases of these elements, in the same method. Most of those were relaxed by a learned potential and then loosely by DFT, which in a few left the potential's cell as it was.", "A label such as O1 counts that element's sites, in the structure's order.", "The formation energy is relative to double hcp Pr, bcc Ta and O₂ molecules.", "A real form can lie above another if it is made at high pressure or temperature. DFT can also misrank two forms, as r²SCAN puts rutile above anatase, and hcp Co above bcc.", "Pr is calculated as trivalent, with its 4f electrons held in the core, so their moment and levels are left out. Its PAW file is pslibrary's, regenerated with an added f projector that was set by agreement with VASP.", "Holding 4f in the core leaves false steps in formation energy from one lanthanide to the next. In our tests against measurement, and relative to La₂O₃, the sesquioxides in plain r²SCAN are bound too weakly by 0.4 eV for each Pr, 0.25 for Nd and 0.1 for Sm, and too strongly by up to 0.1 for Tb to Er and 0.2 for Tm. Gd's and Lu's, with 4f in the valence, are 0.15 and 0.2 too weak on that scale. The steps are smaller in alloys. The energy above the hull mostly cancels these steps. A frozen 4f shell overstates the lanthanides' contraction. In our r²SCAN tests against measured cells, insulators' volumes were typically 2% too large with Pr or Nd and 1 to 2% too small with Dy to Tm, against 0.5% too large with Y, La or Lu. Pr's filled 4f level can really lie above the anions' bands, and narrow the gap greatly. Pr₂O₃'s measured optical gap is 3.9 eV (quoted by Boust et al., arXiv:2110.00400), while in our test HSE06 gave 5.3 with Pr's 4f shell frozen.", "The gap in r²SCAN is usually too narrow, unless a real 4f level lies inside it.", "Its values with spin–orbit coupling are our DFT code's without it, plus the changes that VASP finds in r²SCAN, since our DFT code can't add it with our PAW files that hold 4f electrons in the core."], "values": {"formation_energy_eV_per_atom": -3.459, "energy_above_hull_meV_per_atom": 14, "band_gap_eV": 4.11, "gap_is_direct": false, "least_direct_gap_eV": 4.23, "density_g_per_cm3": 7.94, "volume_Å3_per_atom": 13.45, "magnetic_order_without_4f_moments": "none", "formation_energy_with_spin_orbit_eV_per_atom": -3.441, "band_gap_with_spin_orbit_eV": 4.05, "least_direct_gap_with_spin_orbit_eV": 4.14, "dimensions_of_bonding": 3, "is_polar": false, "nearest_neighbours_Å": {"Ta–O": 1.91, "Pr–O": 2.35}, "neighbours": {"Pr": "8 O at 2.35 to 2.84 Å [1 more O at 3.51 Å]", "Ta": "6 O at 1.91 to 2.06 Å [TaO₆ octahedron, angles 78 to 100°]", "O1": "1 Ta at 2.02 Å and 3 Pr (1 at 2.35, 1 at 2.39 and 1 at 2.53 Å)", "O2": "1 Ta at 1.91 Å and 3 Pr (1 at 2.39, 1 at 2.48 and 1 at 2.84 Å)", "O3": "2 Ta at 1.98 and 2.04 Å (150° apart) and 1 Pr at 2.50 Å", "O4": "2 Ta at 1.96 and 2.06 Å (138° apart) and 1 Pr at 2.70 Å"}, "shortest_distances_of_other_pairs_Å": {"Pr–Ta": 3.51, "Ta–Ta": 3.75, "Pr–Pr": 3.89}, "lowest_mixture_of_other_formulas": [{"formula": "PrTa3O9", "space_group": "P2_1/m", "share_of_atoms": 0.542, "formation_energy_eV_per_atom": -3.29, "structure_is_from": "the Materials Project"}, {"formula": "Pr3TaO7", "space_group": "Cmcm", "share_of_atoms": 0.458, "formation_energy_eV_per_atom": -3.543, "structure_is_from": "the Materials Project"}], "energy_above_that_mixture_meV_per_atom": -53}, "structure": {"cell": {"a": 7.638, "b": 5.536, "c": 7.766, "beta": 100.51}, "sites": [["Pr", "4e", 0.1544, 0.2236, 0.4008], ["Ta", "4e", 0.334, 0.7324, 0.195], ["O", "4e", 0.1176, 0.5161, 0.17], ["O", "4e", 0.1684, 0.5107, 0.6321], ["O", "4e", 0.3336, 0.6562, 0.9457], ["O", "4e", 0.443, 0.0896, 0.7946]], "relaxed_in": "r²SCAN", "before_relaxation": {"source": "a calculated one from the Materials Project", "space_group": "P2_1/c", "cell": {"a": 7.634, "b": 5.531, "c": 7.758, "beta": 100.35}, "sites": [["Pr", "4e", 0.1535, 0.2239, 0.4005], ["Ta", "4e", 0.3342, 0.732, 0.1954], ["O", "4e", 0.1172, 0.5151, 0.1696], ["O", "4e", 0.1678, 0.5108, 0.6317], ["O", "4e", 0.3339, 0.6541, 0.9453], ["O", "4e", 0.4423, 0.0901, 0.7963]]}}, "notes_on_the_results": {"notes": ["Through its 8 O, Pr shares edges with 6 Pr and 4 Ta, and corners with 2 Ta. Through its 6 O, Ta shares edges with 4 Pr, and corners with 2 Pr and 4 Ta (Ta–O–Ta 138 to 150°).", "The crystal lies 14 meV per atom above another structure of this formula, one built by analogy with a form of NdTaO₄, in space group P2/c. That structure has a formation energy of −3.473 eV per atom and 13.5 Å³ per atom, and is listed with 12 atoms in its primitive cell. On its own mesh of k-points, that structure's gap is 4.5 eV in r²SCAN.", "The relaxed crystal is itself among the listed phases, one from the Materials Project, and the Materials Project or the COD lists a sample in its space group.", "No moments survive from a start with parallel spins.", "The band gap is indirect, from a point near k = (0.24, 0, −0.32) to the zone-boundary point k = (0.5, 0.5, 0). The least direct gap lies at Γ. Here k is in the reciprocal axes of the conventional cell.", "In VASP's r²SCAN, the gap with spin–orbit coupling is 4.04 eV, against 4.11 eV without it."]}, "run_times": {"relaxation_and_ground_state": ["The learned potential PET-OMat, first guess at the structure, which DFT may not use (24 atoms): 8 s on 4 vCPUs (Intel Xeon).", "Our DFT code, r²SCAN single point, 2 runs (24 atoms): 23 s (32 k-points, spin-polarised) and 41 s (120 k-points) on 4 vCPUs (Intel Xeon 6975P-C).", "Our DFT code, r²SCAN relaxation (24 atoms, 32 k-points, 6 steps): 24 s on 4 vCPUs (Intel Xeon 6975P-C).", "Our DFT code, r²SCAN single point with band energies, 3 runs (24 atoms, 32 k-points): from 26 s (bands at 38 k-points) to 30 s (bands at 58 k-points) on 4 vCPUs (Intel Xeon), summing to 83 s."]}}